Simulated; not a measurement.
{"formula": "Fe2SbSe3", "space_group": "Pm", "property": "orbital make-up of the electronic states", "method": {"name": "r²SCAN, with Löwdin's projections of the states", "program": "our DFT code", "known_error": "In our tests on 61 crystals, our DFT code and VASP agreed within 0.05 eV on a centre and 1 point on a share nine times in ten, but another choice of orbitals often changes a share by 10 to 60% of itself, and typically moves a centre by 0.1 eV, or by 0.3 for an early metal's d and 0.7 for a metal's p."}, "notes": ["Our DFT code projects the states on free atoms' orbitals, made orthogonal by Löwdin's method, and our own script averages over energy, so counts and shares are approximate.", "A shell's centre is the mean energy of the middle 80% of its filled states, over all its element's atoms, and its marks are the means around their 10% and 90% points. Its count includes its share of the bonds, so a formally empty shell has one too.", "Energies are from the Fermi level, and states are counted down to −12 eV, or −17 for Sb 5s, Sb 5p and Se 4p. A shell may have gaps between its marks, so its centre is a mean and needn't be a level. Weight in a distant band can pull a mark far out, and the centre too.", "Densities of states are of both spins, and are converged to about 5%, except beside narrow peaks and in dips. Those at the Fermi level are averaged over about 0.1 eV, so beside a steep edge they take in its tail.", "The rest of the states lies in shells that aren't named, such as most elements' outer s, or in no orbital, as between the atoms. Most metals' empty p shells aren't projected on, so their neighbours' counts and shares take in part of that weight.", "These states are calculated without spin–orbit coupling, which would split Sb 5p and Se 4p.", "The remaining notes are on the crystal's structure and ground state.", "A non-collinear magnetic order, of which none was calculated, may be lower.", "Without a U, r²SCAN can turn an insulating sulfide or selenide with moments into a metal, as r²SCAN did GaV₄S₈ in our tests, though most such metals had no gap in HSE06 either.", "r²SCAN can give a metal moments that are too large, or that the real one lacks, and can choose the wrong order."], "values": {"filled_shells": {"Fe 3d": {"electrons_per_atom": 6.5, "centre_eV": -3.21, "lower_mark_eV": -5.0, "upper_mark_eV": -0.7}, "Sb 5s": {"electrons_per_atom": 1.8, "centre_eV": -9.37, "lower_mark_eV": -11.3, "upper_mark_eV": -4.3}, "Sb 5p": {"electrons_per_atom": 3.1, "centre_eV": -3.46, "lower_mark_eV": null, "upper_mark_eV": -1.0}, "Se 4p": {"electrons_per_atom": 4.6, "centre_eV": -3.55, "lower_mark_eV": -5.9, "upper_mark_eV": -1.1}}, "states_at_the_fermi_level_per_eV_per_atom": 0.56, "mean_states_per_eV_per_atom_in_ranges_from_the_fermi_level": {"−1.5 to 0 eV": 0.62, "−0.3 to 0 eV": 0.57, "0 to 0.3 eV": 0.52, "0 to 1.5 eV": 0.75}, "shares_at_the_fermi_level_percent": {"Fe 3d": 59, "Se 4p": 25, "Sb 5p": 10, "Sb 5s": 1, "the rest": 5}, "states_at_the_fermi_level_per_eV_per_atom_of_its_element": {"Fe 3d": 0.98, "Sb 5s": 0.033, "Sb 5p": 0.32, "Se 4p": 0.28}}, "structure": {"cell": {"a": 5.356, "b": 3.63, "c": 6.289, "beta": 95.91}, "sites": [["Fe", "1a", 0, 0, 0], ["Fe", "1b", 0.472, 0.5, 0.5227], ["Sb", "1a", 0.7888, 0, 0.3729], ["Se", "1a", 0.198, 0, 0.6468], ["Se", "1b", 0.267, 0.5, 0.1609], ["Se", "1b", 0.713, 0.5, 0.8631]], "relaxed_in": "r²SCAN", "starting_structure": "a calculated one from the Open Quantum Materials Database"}, "ground_state": {"method": "r²SCAN", "program": "our DFT code", "energy_above_hull_meV_per_atom": 157, "magnetic_order": "antiferromagnetic"}, "notes_on_the_results": {"notes": ["Part of Sb 5p lies far down, among the s bands, which pull its lower mark down to −7.4 eV, so that isn't given as a value.", "Within 1.5 eV of the Fermi level the density of states, per eV and atom and averaged over about 0.1 eV, is highest (1.11) at +1.15 eV. Within 1.5 eV of the Fermi level it is lowest (0.44) at +0.30 eV."]}, "run_times": {"this_property": ["Our DFT code, r²SCAN single point with density of states (12 atoms, 200 k-points, 1,296-point k-mesh for the density of states, spin-polarised): 2.4 min on 16 vCPUs (AMD EPYC)."]}}